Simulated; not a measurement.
{"formula": "KAg2Zn2Cl7", "space_group": "R32", "property": "electric field gradients and quadrupole couplings", "method": {"name": "r²SCAN+rVV10", "program": "dft", "known_error": "In our tests on 74 crystals, 83 quadrupole couplings of various elements lay typically 10% from the measured ones, and within 25% four times in five, though small ones can be far off."}, "notes": ["The gradients are for atoms at rest. Vzz is the tensor's principal value of largest size. A coupling is the size of eQVzz/h, for the isotope's tabulated quadrupole moment Q (Stone, IAEA, INDC(NDS)-0833, 2021). A site's number counts its element's sites in the structure's order.", "The remaining notes are on the crystal's structure and ground state.", "r²SCAN+rVV10 puts Cu's and Ag's filled d levels too high, so such a compound's gap is typically 1 to 2 eV too narrow, and can close."], "caution": "Some of these results are doubtful; see the notes after them.", "structure": {"cell": {"a": 6.887, "c": 30.216}, "sites": [["K", "3a", 0, 0, 0], ["Ag", "6c", 0, 0, 0.2622], ["Zn", "6c", 0, 0, 0.4246], ["Cl", "3b", 0, 0, 0.5], ["Cl", "18f", 0.0117, 0.3674, 0.2653]], "relaxed_in": "r²SCAN+rVV10", "starting_structure": "a calculated one from the Alexandria database"}, "values": {"sites": {"K": {"Vzz_1e21_V_per_m2": -1.4, "asymmetry": 0.0, "isotope": "39K", "quadrupole_coupling_size_MHz": 2.05, "highest_NQR_line_MHz": 1.02}, "Ag": {"Vzz_1e21_V_per_m2": 15.5, "asymmetry": 0.0}, "Zn": {"Vzz_1e21_V_per_m2": 1.84, "asymmetry": 0.0, "isotope": "67Zn", "quadrupole_coupling_size_MHz": 5.42, "highest_NQR_line_MHz": 1.62}, "Cl1": {"Vzz_1e21_V_per_m2": 18.3, "asymmetry": 0.0, "Vzz_axis": "along c (towards a neighbouring Zn)", "isotope": "35Cl", "quadrupole_coupling_size_MHz": 36.1, "highest_NQR_line_MHz": 18.0}, "Cl2": {"Vzz_1e21_V_per_m2": 10.5, "asymmetry": 0.86, "Vzz_axis": "at 21° to its shortest bond (to Zn)", "isotope": "35Cl", "quadrupole_coupling_size_MHz": 20.8, "highest_NQR_line_MHz": 11.6}}}, "ground_state": {"method": "r²SCAN+rVV10", "program": "dft", "energy_above_hull_meV_per_atom": 124, "magnetic_order": "none"}, "notes_on_the_results": {"notes": ["By Löwdin's projections, Cl1's p orbital along the axis of Vzz holds 1.77 electrons, and the two across it 1.99 each on average; Cl2's p orbital along the axis of Vzz holds 1.80 electrons, and the two across it 1.94 each on average. These counts move charge from anions to cations, so they compare only between sites with like neighbours, and to about 0.03 electron. In our tests such counts followed large changes of a gradient, but not always those of about 10%.", "Where the asymmetry is near 1, Vzz's sign and axis say little."]}, "run_times": {"this_property": ["r²SCAN+rVV10 single point with electric field gradients (12 atoms, 108 k-points): 40 s on 4 vCPUs (Intel Xeon).", "r²SCAN+rVV10 single point (12 atoms, 108 k-points): 76 s on 4 vCPUs (Intel Xeon).", "Together these used 7.7 vCPU-minutes."]}}